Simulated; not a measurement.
{"formula": "Cs2PtC2", "space_group": "P-3m1", "property": "Seebeck coefficient against doping and temperature", "of": {"carriers": "electrons"}, "method": {"name": "Boltzmann equation at a constant relaxation time, on HSE06's bands with spin–orbit coupling, as our own script fitted them to its levels and r²SCAN's", "program": "The DFT code and BoltzTraP2 26.3.1", "known_error": "In our tests on 16 doped crystals with gaps under 1 eV in r²SCAN, it missed 66 measured coefficients by 20 μV/K in the median, and nine in ten by under 70."}, "notes": ["BoltzTraP2 interpolated the bands from 385 k-points that symmetry leaves distinct, and misses further points near the edges by about 1 meV.", "Each mass is that of one parabolic band with as many electrons and the same conductivity or Seebeck coefficient.", "The values without an axis are for grains of all orientations side by side.", "While one sign of carrier conducts, the coefficient depends on how the relaxation time changes with energy, and not on its length. The second set of values has scattering in proportion to the density of states, which in doped crystals missed measurements by more, nearly always falling short, and sometimes had the wrong sign.", "Doping only moves the Fermi level in the static crystal's bands, which is crude at 10²¹ per cm³. Phonon drag and polarons are left out, and whether the crystal can be so doped or so heated isn't calculated.", "The remaining notes are on the crystal's structure and ground state.", "In an intermetallic compound, boride, carbide or silicide of a transition metal, the gap in r²SCAN can be too wide as well as too narrow.", "With spin–orbit coupling a gap in r²SCAN is usually too narrow, so it needn't be nearer the real one than the gap without."], "caution": "Some of these results are doubtful; see the notes after them.", "values": {"net_doping_per_cm3": [1e+18, 1e+19, 1e+20, 1e+21], "seebeck_coefficient_microvolt_per_K": {"300 K": [-420, -229, -97, -54], "600 K": [-557, -363, -203, -93], "900 K": [-651, -455, -272, -121]}, "seebeck_coefficient_with_scattering_by_density_of_states_microvolt_per_K": {"300 K": [-361, -174, -29, -32], "600 K": [-454, -259, -86, -45], "900 K": [-526, -330, -148, -62]}, "seebeck_coefficient_by_axis_microvolt_per_K": {"a": {"300 K": [-414, -224, -85, -32], "600 K": [-531, -337, -171, -58], "900 K": [-611, -414, -231, -86]}, "c": {"300 K": [-422, -231, -101, -59], "600 K": [-565, -371, -211, -99], "900 K": [-661, -465, -282, -126]}}, "conductivity_over_relaxation_time_1e18_per_ohm_m_s": {"300 K": [0.07, 0.69, 6.2, 49], "600 K": [0.062, 0.61, 5.7, 46], "900 K": [0.054, 0.54, 5.2, 44]}, "conductivity_over_relaxation_time_by_axis_1e18_per_ohm_m_s": {"a": {"300 K": [0.027, 0.26, 2.2, 11], "600 K": [0.021, 0.21, 1.8, 9.9], "900 K": [0.016, 0.16, 1.4, 8.8]}, "c": {"300 K": [0.16, 1.5, 14, 120], "600 K": [0.14, 1.4, 14, 120], "900 K": [0.13, 1.3, 13, 110]}}, "undoped_seebeck_coefficient_microvolt_per_K": {"900 K": 23}, "undoped_seebeck_coefficient_with_scattering_by_density_of_states_microvolt_per_K": {"900 K": -539}, "undoped_seebeck_coefficient_by_axis_microvolt_per_K": {"a": {"900 K": -932}, "c": {"900 K": 132}}, "undoped_conductivity_over_relaxation_time_1e18_per_ohm_m_s": {"900 K": 0.0016}, "undoped_conductivity_over_relaxation_time_by_axis_1e18_per_ohm_m_s": {"a": {"900 K": 0.00024}, "c": {"900 K": 0.0042}}, "undoped_carriers_of_each_sign_per_cm3": {"900 K": 1.5e+16}, "fermi_level_above_the_conduction_band_bottom_eV": {"300 K": [-0.06, 0.01, 0.12, 0.31], "600 K": [-0.19, -0.06, 0.08, 0.3], "900 K": [-0.35, -0.17, 0.02, 0.28]}, "conductivity_mass_in_electron_masses": {"300 K": [0.4, 0.41, 0.45, 0.58], "600 K": [0.45, 0.46, 0.49, 0.61], "900 K": [0.52, 0.52, 0.54, 0.64]}, "seebeck_mass_in_electron_masses": {"300 K": [0.56, 0.57, 0.75, 1.8], "600 K": [0.82, 0.84, 1.1, 1.6], "900 K": [1.1, 1.1, 1.3, 1.5]}, "highest_power_factor_over_relaxation_time_1e10_W_per_m_K2_s": {"300 K": 17, "600 K": 43, "900 K": 67}, "doping_at_that_power_factor_per_cm3": {"300 K": 6e+20, "600 K": 7e+20, "900 K": 7e+20}, "seebeck_coefficient_at_that_power_factor_microvolt_per_K": {"300 K": -74, "600 K": -116, "900 K": -146}, "with_a_coefficient_of_at_least_100_microvolt_per_K": {"highest_power_factor_over_relaxation_time_1e10_W_per_m_K2_s": {"300 K": 5.6}, "doping_at_that_power_factor_per_cm3": {"300 K": 9e+19}, "seebeck_coefficient_at_that_power_factor_microvolt_per_K": {"300 K": -100}}, "gap_of_these_bands_eV": 1.53}, "structure": {"cell": {"a": 5.69, "c": 5.216}, "sites": [["Cs", "2d", "1/3", "2/3", 0.2757], ["Pt", "1a", 0, 0, 0], ["C", "2c", 0, 0, 0.3786]], "relaxed_in": "r²SCAN", "starting_structure": "a measured one from the Crystallography Open Database"}, "ground_state": {"method": "r²SCAN", "program": "dft", "energy_above_hull_meV_per_atom": 0, "magnetic_order": "none"}, "notes_on_the_results": {"notes": ["The bands are r²SCAN's, corrected by a fit to HSE06's own levels at 58 k-points. Near the edges the fit misses a point that is left out of it by about 1 meV, on average.", "The bands have a gap of 1.53 eV, against a gap of 0.98 eV in r²SCAN with spin–orbit coupling.", "Within 0.3 eV of their bottom, the conduction bands have minima at A (one valley), at L (3 valleys, 0.18 eV higher) and at A (one valley, 0.26 eV higher). Valleys with a barrier of under 15 meV between them count as one.", "The undoped values hang on the gap, and the coefficient above all on the assumption that electrons and holes have the same relaxation time. At 900 K the two sets disagree even in its sign, so the bands alone don't settle it. At 900 K they hold only for a perfect crystal, since a real one's defects can outnumber so few carriers. At 900 K the coefficient can be tens of μV/K off, since the sums count no state over 18 kT from the Fermi level. At 300 and 600 K the gap is too wide for the sums to give them.", "The highest power factor is sought among the dopings of 10¹⁷ to 10²¹ per cm³ that give the coefficient the carriers' own sign, and leave the Fermi level within 0.5 eV of the gap. At 300 K its coefficient is under 100 μV/K in size, so the carriers' own conduction of heat would leave a poor thermoelectric."]}, "run_times": {"this_property": ["r²SCAN+SOC single point with band energies, 3 runs (5 atoms, 80 k-points): from 8 s (bands at 42 k-points) to 14 s (bands at 255 k-points) on 16 vCPUs (AMD EPYC), summing to 35 s.", "r²SCAN+SOC single point with band energies (5 atoms, 80 k-points, bands at 13 k-points): 10 s on 4 vCPUs (AMD EPYC).", "Gaussian-process model of a hybrid's correction to the bands, 3 runs: 1 s each on 4 vCPUs, summing to 3 s.", "HSE06+SOC single point with band energies, 2 runs (5 atoms, 4×4×4 k-mesh, light settings): 70 s (bands at 20 k-points) and 75 s (bands at 25 k-points) on 16 vCPUs (AMD EPYC).", "BoltzTraP2, band interpolation and Boltzmann transport (5 atoms, 4 bands, 385 irreducible k-points): 4 s on 4 vCPUs (Intel Xeon).", "BoltzTraP2, band interpolation and search for valleys (5 atoms, 4 bands, 385 irreducible k-points): 3 s on 4 vCPUs (Intel Xeon).", "Together these used 49 vCPU-minutes."]}}